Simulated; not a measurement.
{"formula": "Ca2LuRuO6", "space_group": "P2_1/c", "property": "electric field gradients and quadrupole couplings", "method": {"name": "r²SCAN", "program": "dft", "known_error": "In our tests on 74 crystals, none a known magnet or with a U, 83 quadrupole couplings lay typically 10% from the measured ones, but small ones can be far off, and in four salts with nearly degenerate d orbitals Fe's Mössbauer splittings were mostly 1.6 to 3 times too large."}, "notes": ["The gradients are for atoms at rest. Vzz is the tensor's principal value of largest size. A coupling is the size of eQVzz/h, for the isotope's tabulated quadrupole moment Q (Stone, IAEA, INDC(NDS)-0833, 2021). A site's number counts its element's sites in the structure's order.", "Spin–orbit coupling is left out, which can move the gradients at and beside Lu. In our tests it moved some heavy elements' by next to nothing, and Bi's in Bi₂Se₃ by over half.", "The gradients are those of the magnetic state, whose order, uneven filling of the orbitals or slight distortion can give a site a gradient or an asymmetry that the structure's symmetry forbids. Where it makes a site's atoms differ, the largest is given. An NQR line leaves out the hyperfine field of that order, which would split it.", "The remaining notes are on the crystal's structure and ground state.", "r²SCAN can choose the wrong magnetic order, or give one to a crystal that really has none."], "caution": "Some of these results are doubtful; see the notes after them.", "values": {"sites": {"Ca": {"Vzz_1e21_V_per_m2": -2.45, "asymmetry": 0.4, "isotope": "43Ca", "quadrupole_coupling_size_MHz": 2.42, "highest_NQR_line_MHz": 0.51}, "Lu": {"Vzz_1e21_V_per_m2": -3.99, "asymmetry": 0.96, "isotope": "175Lu", "quadrupole_coupling_size_MHz": 337, "highest_NQR_line_MHz": 65.0}, "Ru": {"Vzz_1e21_V_per_m2": -1.05, "asymmetry": 0.83, "isotope": "101Ru", "quadrupole_coupling_size_MHz": 11.7, "highest_NQR_line_MHz": 3.18}, "O1": {"Vzz_1e21_V_per_m2": 6.29, "asymmetry": 0.11, "Vzz_axis": "towards a neighbouring Ru", "isotope": "17O", "quadrupole_coupling_size_MHz": 3.9, "highest_NQR_line_MHz": 1.17}, "O2": {"Vzz_1e21_V_per_m2": 5.72, "asymmetry": 0.35, "Vzz_axis": "towards a neighbouring Ru", "isotope": "17O", "quadrupole_coupling_size_MHz": 3.54, "highest_NQR_line_MHz": 1.04}, "O3": {"Vzz_1e21_V_per_m2": 6.11, "asymmetry": 0.38, "Vzz_axis": "towards a neighbouring Ru", "isotope": "17O", "quadrupole_coupling_size_MHz": 3.78, "highest_NQR_line_MHz": 1.11}}}, "structure": {"cell": {"a": 5.507, "b": 5.71, "c": 9.599, "beta": 124.59}, "sites": [["Ca", "4e", 0.2649, 0.056, 0.7494], ["Lu", "2a", 0, 0, 0], ["Ru", "2d", 0.5, 0, 0.5], ["O", "4e", 0.1609, 0.0386, 0.2651], ["O", "4e", 0.2659, 0.6888, 0.0523], ["O", "4e", 0.3746, 0.2156, 0.0578]], "relaxed_in": "r²SCAN", "starting_structure": "a calculated one from the Open Quantum Materials Database"}, "ground_state": {"method": "r²SCAN", "program": "dft", "energy_above_hull_meV_per_atom": 0, "magnetic_order": "antiferromagnetic"}, "notes_on_the_results": {"notes": ["By Löwdin's projections, O1's p orbital along the axis of Vzz holds 1.56 electrons, and the two across it 1.71 each on average; O2's p orbital along the axis of Vzz holds 1.56 electrons, and the two across it 1.70 each on average; O3's p orbital along the axis of Vzz holds 1.56 electrons, and the two across it 1.71 each on average. These counts move charge from anions to cations, so they compare only between sites with like neighbours, and to about 0.03 electron. In our tests an imbalance of under 0.2 electron followed the gradient poorly.", "Where the asymmetry is near 1, Vzz's sign and axis say little.", "The remaining notes are on the crystal's structure and ground state.", "Learned potentials relaxed some other structures of this formula and put them higher, and DFT didn't calculate them, so one may still be lower.", "Without a U, the gap in r²SCAN of a compound with moments on an open d shell can be several times too narrow.", "The ground state leaves out spin–orbit coupling, which is strong on Ru, and can change or remove the moments, and with them the order and any gap."]}, "run_times": {"this_property": ["r²SCAN single point with electric field gradients (20 atoms, 150 k-points, spin-polarised): 63 s on 16 vCPUs (AMD EPYC).", "r²SCAN single point (20 atoms, 150 k-points, spin-polarised): 60 s on 16 vCPUs (AMD EPYC).", "Together these used 33 vCPU-minutes."]}}